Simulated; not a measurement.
{"property": "core-level binding energies and their shifts (XPS)", "surface": "α-cristobalite SiO₂(101) with 4.9 single silanols per nm²", "species": "Mg(EtCp)2 (bis(ethylcyclopentadienyl)magnesium), adsorbed whole. Its Mg is bonded to 1 O of the surface.", "structure_from": "r²SCAN+rVV10 in our DFT code relaxed it, after a search with a learned potential. It's a structure in which the adsorbate stays whole, but not the lowest.", "series": ["Core levels after adsorption of compounds of Mg on α-cristobalite SiO₂(101) with 4.9 single silanols per nm², changing the ligands", "Core levels after adsorption of the compounds M(EtCp)2 on α-cristobalite SiO₂(101) with 4.9 single silanols per nm², changing the central atom M", "Core levels after adsorption of Mg(EtCp)2 on the metals, nitrides and oxides that meet in selective deposition, changing the surface"], "slab": "The slab was cut from the bulk crystal, with two sheets of tetrahedra. Its lowest layers are held at the bulk's places, and their cut bonds are capped with H. Its top was annealed with the learned potential PET-MAD-S 1.6, and r²SCAN+rVV10 then chose among several forms. Here its cell has 64 O, 32 Si, 34 H, Mg and 14 C in all, on 1.63 nm², which makes 0.61 of the added species per nm².", "definition": "A binding energy is the energy that takes one electron out of that atom's core shell, with the other electrons relaxed and the nuclei held, as in the main line of an X-ray photoelectron spectrum (XPS). It counts from the clean face's vacuum level, with the substrate's own lines held where they are on the clean face, as spectra are aligned in practice. A measured spectrum counts from the sample's Fermi level, and so lies several eV lower, so it's the distances between the lines here, the substrate's included, that compare with one. A shift is this line less the other, so that a positive one is a higher binding energy. Its initial-state part is the change in the depth of the shell's Kohn–Sham level without a hole, and its final-state part is the rest, which is negative where the hole is better screened. Satellites, multiplets and vibrations are left out.", "method": "Plane-wave PAW DFT in VASP 6.6.1, in r²SCAN, HSE06 and PBEsol, all on that one structure, with a cutoff of 450 eV, real-space projectors, Gaussian smearing of 0.05 eV, the Γ point, and the Coulomb kernel cut off across the vacuum. The PAW files are O, Si_GW, H, Mg_GW and C. Each energy is the difference of two self-consistent total energies, with and without the hole (ΔSCF). The hole is spherical and has no spin, and the rest of the core is frozen. The runs have no spin. The electron leaves the slab. Our own classical correction turns the thin slab, with a hole in every cell, into a thick solid with one hole. It treats the hole as a charge in a layered dielectric (after Komsa and Pasquarello, Phys. Rev. Lett. 110, 095505, 2013), whose permittivity is the slab's own answer to a field in r²SCAN. With a hole the bands' fillings are held, with few or no empty bands, so VASP's warnings of too few bands and of their order are expected. The energy is minimised until a step gains under 3 meV, or for at most 16 steps (twice, if those still gain over 30), in PBEsol from the ground state's orbitals, and then in each other functional from the last one's. That aims at the state which grows out of the ground state, though where the hole pulls an empty level down, electrons can drift into it. Charges are Bader's, from critic2, and count the hole's own. They're only a rough guide to a shift, since a hole makes its atom's basin swell, and the border between two atoms of one element moves easily. So a species' gain of Bader electrons overstates what the hole draws from the slab, most of all where its atom is bonded to the surface. A bond here is a distance within about 0.4 Å of the sum of two covalent radii.", "scale": "The calculation gives only differences, so each functional is made to match one measured line of each element, which no shift depends on: Mg 2p3/2 at 49.5 eV from the Fermi level in magnesium (as given by the X-Ray Data Booklet), with HSE06 made to match r²SCAN on MgCp2 gas instead; C 1s at 290.84 eV in CH4 gas (as given by Wang and Chong, 2025); O 1s at 539.9 eV in H2O gas (as given by Ozaki et al., 2016); Si 2p3/2 at 107.1 eV in SiH4 gas (our estimate from the 107.3 eV that Ozaki et al., 2016 give for Si 2p, which we take for the doublet's centre). ", "known_errors": "Our lab check was on OH, water and small molecules on oxides, half of them on TiO₂. r²SCAN missed 14 measured shifts between two lines of one element in one sample by 0.30 eV on average, or 11% of their mean size (HSE06 by 0.31 eV and PBEsol by 0.29 eV), and by 1.1 at most, and had the right sign in 14 of the 14 of 0.2 eV or more. It missed 4 distances between lines of unlike elements by 0.34 eV on average, or 0.16% (HSE06 by 0.26 eV and PBEsol by 0.53 eV), and by 0.5 at most. That met our own marks. It had no case like this one, with such a species on this sort of substrate, so these values' errors may be larger. The scale of Mg is set in a metallic crystal, and carries over to other materials less well. On such scales r²SCAN's binding energies of gases were off from measurements by -0.1 to +0.1 eV for Sn, -1.2 to -0.3 eV for Ti, -1.1 to -0.3 eV for Cr, +0.3 to +0.4 eV for Fe and +0.2 to +0.9 eV for Co (at most 0.3%), and no other element was tested. A distance between such a line and another element's has that error too, and shifts between like compounds should be surer. On the molecules by which we chose the PAW files, r²SCAN's shifts differed on average from those of all-electron PySCF, whose whole core relaxes, by 0.29 eV for Mg (12%; 4 molecules; 0.07 eV in the final-state part alone), 0.05 eV for C (1%; 10 molecules; 0.03 eV in the final-state part alone), 0.03 eV for O (2%; 8 molecules; 0.05 eV in the final-state part alone) and 0.18 eV for Si (7%; 6 molecules; 0.11 eV in the final-state part alone). In tests on a few insulators and semiconductors, a line moved by 0.03 eV on average and 0.16 at most with the holes twice as far apart, at the same coverage (21 holes, in PBEsol); by 0.03 eV on average and 0.10 at most with a thicker slab (9 holes, in PBEsol); by 0.01 eV on average and 0.08 at most with a finer k-mesh (15 holes, in PBEsol); by 0.03 eV on average and 0.13 at most with a cutoff of 600 eV and exact projectors (9 holes, in r²SCAN). Between our thin slabs of one compound, the distance of the substrate's own lines from each other varies by up to about 0.4 eV (0.7 in SrTiO₃). No shift of a surface species from a free molecule was checked against measurements, and such a one also has the error of the face's vacuum level. The lines are for this coverage, and include the field of the species in the other cells. In three PBEsol tests outside metals, a quarter of the coverage moved a line by 0.14 to 0.37 eV, or 14 to 27% of the species' change to the vacuum level. A line also depends on its structure: bonds 0.02 Å shorter moved one molecule's Hf 4f by 0.22 eV.", "substrate": {"about": "Its own lines are of a hole on one atom near the clean slab's middle, which is only 4 Å under its outermost atoms, moved by their initial-state shifts to the mean of that element's atoms there.", "binding_energy_eV": {"Si 2p3/2": {"r²SCAN": 108.64, "HSE06": 108.69, "PBEsol": 108.4}, "O 1s": {"r²SCAN": 537.97, "HSE06": 537.95, "PBEsol": 537.94}}, "electronic_permittivity_in_the_slab's_middle_in_r²SCAN": 2.2, "change_of_the_vacuum_level_from_the_clean_face's_in_r²SCAN_eV": 0.17}, "lines": [{"line": "Mg 2p3/2", "atom": "Mg1", "which_is": "Mg in Mg(EtCp)2, bonded to 10 C, and to O of the surface", "atoms_like_it_with_itself": 1, "bond_lengths_ang": {"C": "2.35 to 2.48", "surface O": [2.22]}, "height_over_the_clean_face's_outermost_heavy_atom_ang": 2.0, "binding_energy_eV": {"r²SCAN": 56.07, "HSE06": 56.09, "PBEsol": 55.83}, "shifts": [{"from": "free Mg(EtCp)2's Mg bonded to 10 C", "eV": {"r²SCAN": -0.29, "HSE06": -0.27, "PBEsol": -0.36}, "initial-state_part_in_r²SCAN_eV": 0.16, "final-state_part_in_r²SCAN_eV": -0.45}], "in_r²SCAN": {"bader_charge_without_and_with_the_hole_e": [1.67, 2.13], "species'_gain_of_bader_electrons_with_the_hole": 0.09, "correction_for_the_hole's_images_already_included_eV": 2.26}}, {"line": "C 1s", "atom": "C2", "which_is": "C in Mg(EtCp)2, bonded to H, 2 C and Mg", "atoms_like_it_with_itself": 8, "bond_lengths_ang": {"H": [1.08], "C": [1.41, 1.41], "Mg": [2.48]}, "height_over_the_clean_face's_outermost_heavy_atom_ang": 3.4, "binding_energy_eV": {"r²SCAN": 288.7, "HSE06": 288.73, "PBEsol": 288.79}, "shifts": [{"from": "free Mg(EtCp)2's C bonded to H, 2 C and Mg (the mean of 8 such atoms, at 289.68 eV in r²SCAN, which lie from 289.61 to 289.74)", "eV": {"r²SCAN": -0.98, "HSE06": -0.99, "PBEsol": -0.99}, "initial-state_part_in_r²SCAN_eV": -0.33, "final-state_part_in_r²SCAN_eV": -0.65}], "in_r²SCAN": {"bader_charge_without_and_with_the_hole_e": [-0.23, -1.3], "species'_gain_of_bader_electrons_with_the_hole": 0.07, "range_of_the_like_atoms'_initial-state_shifts_from_this_one_eV": [-0.12, 0.15], "correction_for_the_hole's_images_already_included_eV": 2.29}}, {"line": "C 1s", "atom": "C3", "which_is": "C in Mg(EtCp)2, bonded to 3 C and Mg", "atoms_like_it_with_itself": 2, "bond_lengths_ang": {"C": [1.42, 1.42, 1.5], "Mg": [2.4]}, "height_over_the_clean_face's_outermost_heavy_atom_ang": 2.5, "binding_energy_eV": {"r²SCAN": 288.84, "HSE06": 288.89, "PBEsol": 288.97}, "shifts": [{"from": "free Mg(EtCp)2's C bonded to 3 C and Mg", "eV": {"r²SCAN": -0.96, "HSE06": -0.97, "PBEsol": -0.98}, "initial-state_part_in_r²SCAN_eV": -0.39, "final-state_part_in_r²SCAN_eV": -0.57}], "in_r²SCAN": {"bader_charge_without_and_with_the_hole_e": [-0.18, -1.27], "species'_gain_of_bader_electrons_with_the_hole": 0.06, "range_of_the_like_atoms'_initial-state_shifts_from_this_one_eV": [0.0, 0.13], "correction_for_the_hole's_images_already_included_eV": 2.29}}, {"line": "C 1s", "atom": "C4", "which_is": "C in Mg(EtCp)2, bonded to 3 H and C", "atoms_like_it_with_itself": 2, "bond_lengths_ang": {"H": [1.09, 1.09, 1.09], "C": [1.53]}, "height_over_the_clean_face's_outermost_heavy_atom_ang": 2.7, "binding_energy_eV": {"r²SCAN": 289.5, "HSE06": 289.51, "PBEsol": 289.5}, "shifts": [{"from": "free Mg(EtCp)2's C bonded to 3 H and C (the mean of 2 such atoms, at 290.33 eV in r²SCAN, which lie from 290.26 to 290.39)", "eV": {"r²SCAN": -0.83, "HSE06": -0.83, "PBEsol": -0.86}, "initial-state_part_in_r²SCAN_eV": -0.26, "final-state_part_in_r²SCAN_eV": -0.57}], "in_r²SCAN": {"bader_charge_without_and_with_the_hole_e": [0.06, -1.09], "species'_gain_of_bader_electrons_with_the_hole": 0.04, "range_of_the_like_atoms'_initial-state_shifts_from_this_one_eV": [0.0, 0.07], "correction_for_the_hole's_images_already_included_eV": 2.31}}, {"line": "C 1s", "atom": "C5", "which_is": "C in Mg(EtCp)2, bonded to 2 H and 2 C", "atoms_like_it_with_itself": 2, "bond_lengths_ang": {"H": [1.09, 1.1], "C": [1.5, 1.53]}, "height_over_the_clean_face's_outermost_heavy_atom_ang": 2.3, "binding_energy_eV": {"r²SCAN": 289.64, "HSE06": 289.66, "PBEsol": 289.65}, "shifts": [{"from": "free Mg(EtCp)2's C bonded to 2 H and 2 C", "eV": {"r²SCAN": -0.9, "HSE06": -0.9, "PBEsol": -0.92}, "initial-state_part_in_r²SCAN_eV": -0.32, "final-state_part_in_r²SCAN_eV": -0.58}], "in_r²SCAN": {"bader_charge_without_and_with_the_hole_e": [0.06, -1.09], "species'_gain_of_bader_electrons_with_the_hole": 0.05, "range_of_the_like_atoms'_initial-state_shifts_from_this_one_eV": [0.0, 0.06], "correction_for_the_hole's_images_already_included_eV": 2.29}}, {"line": "O 1s", "atom": "O6", "which_is": "surface O bonded to H and Si, and to Mg of the species", "atoms_like_it_with_itself": 1, "bond_lengths_ang": {"H": [0.97], "Si": [1.65], "species Mg": [2.22]}, "height_over_the_clean_face's_outermost_heavy_atom_ang": 0.1, "binding_energy_eV": {"r²SCAN": 538.67, "HSE06": 538.65, "PBEsol": 538.59}, "shifts": [{"from": "the substrate's own line", "eV": {"r²SCAN": 0.7, "HSE06": 0.7, "PBEsol": 0.65}, "initial-state_part_in_r²SCAN_eV": 0.56, "final-state_part_in_r²SCAN_eV": 0.14}], "in_r²SCAN": {"bader_charge_without_and_with_the_hole_e": [-1.51, -0.97], "correction_for_the_hole's_images_already_included_eV": 2.14}}], "agreement_of_the_functionals": {"shifts_whose_sign_they_agree_on": 6, "shifts_whose_sign_they_disagree_on": 0, "their_mean_span": "0.04 eV, or 5% of the shifts' mean size"}, "clean_face's_top_atoms'_binding_energies_in_r²SCAN_eV": ["O bonded to H and Si, 0.3 Å deep: 538.52", "O bonded to 2 Si, 1.3 Å deep: 538.13", "O bonded to 2 Si, 1.9 Å deep: 538.04", "O bonded to 2 Si, 2.9 Å deep: 537.98"], "structure": {"about": "In Å, with z along the outward normal. The atoms with lines are numbered, and the rest of the species and the slab's nearest atoms follow.", "cell_ang": [[12.857, 0.0, 0.0], [-2.052, 12.692, 0.0], [0.0, 0.0, 23.0]], "atoms": ["Mg1 0.00 0.00 0.00", "C2 -1.26 1.61 1.40", "C3 2.33 0.15 0.54", "C4 4.66 1.07 0.73", "C5 3.21 1.34 0.31", "O6 -0.39 -1.05 -1.91", "C -0.70 2.34 0.32", "C 0.20 3.53 0.42", "C -0.57 4.84 0.21", "C -1.25 1.81 -0.88", "C -2.18 0.78 -0.53", "C -2.16 0.65 0.88", "H -1.03 1.77 2.44", "H 0.99 3.47 -0.33", "H 0.68 3.54 1.39", "H 0.10 5.70 0.29", "H -1.03 4.86 -0.78", "H -1.36 4.95 0.95", "H -1.06 2.19 -1.87", "H -2.70 0.13 -1.21", "H -2.73 -0.06 1.46", "C 2.20 -0.98 -0.32", "C 1.60 -0.14 1.72", "C 1.01 -1.42 1.59", "C 1.39 -1.94 0.33", "H 2.65 -1.07 -1.30", "H 3.20 1.63 -0.75", "H 2.82 2.19 0.87", "H 5.08 0.25 0.15", "H 4.71 0.79 1.78", "H 5.29 1.95 0.58", "H 1.51 0.52 2.57", "H 0.40 -1.92 2.33", "H 1.13 -2.92 -0.05", "H -0.12 -1.97 -1.85", "Si -0.25 -0.34 -3.39", "H -3.71 1.91 -1.30", "O -4.10 -1.38 -2.29", "H 0.74 -4.55 -1.95", "O -1.60 0.47 -3.73", "O 1.00 0.67 -3.32", "H -4.33 -1.91 -1.52", "O 1.57 5.10 -2.34", "O -0.07 -1.49 -4.51", "O -7.52 1.85 -2.33", "H -6.63 1.78 -1.95", "H 2.48 5.03 -2.00", "O -2.76 3.86 -3.29", "O -4.42 2.28 -1.87", "O -0.23 3.99 -3.99", "O 2.09 -2.71 -3.74", "O -0.15 -4.46 -2.31", "H 3.39 -5.22 -1.85", "O 3.05 -4.33 -1.98", "O 4.67 -2.58 -3.30", "Si 3.40 -3.58 -3.38", "O 3.52 0.82 -4.01", "Si -4.03 2.87 -3.33"]}, "run_times": ["the ground state of a slab in VASP, in PBEsol and then r²SCAN and then HSE06, with its answer to a field (145 atoms): 1,673 s on 16 vCPUs (Intel Xeon).", "a core hole of a slab in VASP, in PBEsol and then r²SCAN and then HSE06, 6 runs (145 atoms): 530 to 1,073 s each on 16 vCPUs (AMD EPYC, Intel Xeon)."]}